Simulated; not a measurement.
{"material": "P6₃/mmc CuS(0001) on Fm-3m Co(111)", "family": "joints between two conductors", "design": {"substrate": "Co Fm-3m", "film": "CuS", "fit": 1}, "method": "One abrupt interface between two stoichiometric slabs in vacuum, at 0 K, with the film strained to the substrate. Indices are on the axes of each space group's standard setting. Each crystal was relaxed beforehand in r²SCAN+rVV10 in VASP. The learned potential PET-MAD ranked its faces and endings, and with D3 chose the arrangement, and but for magnetic metals and some other magnets set the film's thinning and inner displacements and each slab's far face, which DFT holds as they are. r²SCAN+rVV10 in our DFT code (PAW, 480 eV, dipole correction) relaxed up to 6 Å on each side of the interface, and the same atoms of each slab alone, for up to three pairs of endings. The values are those of the pair with the highest work of separation less the cost of its two cuts, which is the potential's less what the bare slabs gain in DFT.", "check_against_measurements": {"summary": "The works were compared with published values for 30 pairs. The 6 pairs of solid elements, whose values rest on estimated surface energies, were 0.27 J/m² off (root mean square), but the 24 of a metal on a carbide, nitride or boride, mostly measured as liquid drops and then raised by 28% (the median by which the solid metals' calculated surface energies exceed their liquids' measured surface tensions), were 1.3 J/m² too high on average, and their differences hardly beat predicting none (1.15 against 1.26 J/m²). The work functions of 41 faces, nearly all of elements, were 0.31 eV off, and 0.11 eV too low on average. Works between other compounds, and the distance, are unchecked. About a fifth of the library was added after this comparison: most of its magnets, ordered alloys and semimetals, every crystal of over 24 atoms, and those with Pr, Nd or a noble gas.", "properties": {"work of separation": {"bar": "missed, with an error in a change of 1.18 J/m², against a bar of 0.45 and 1.44 for predicting no change", "least_change_taken_as_resolved": "1.45 J/m²"}, "contact potential": {"bar": "missed, with an error in a change of 0.41 eV, against a bar of 0.30 and 0.82 for predicting no change", "least_change_taken_as_resolved": "0.45 eV"}}}, "warnings": ["Nothing tests how far the two crystals would react in time, or whether this interface could be grown. Other faces, endings or oxygen contents can give very different values."], "caution": "Some of these results are doubtful; see the notes after them.", "substrate": {"formula": "Co", "space_group": "Fm-3m", "lattice_lengths_A": [3.502, 3.502, 3.502], "face": "(111)", "cells_in_the_ending": 1, "outer_planes_before_relaxing": "Co, Co at 2.0 Å", "bare_work_function_eV": 5.19}, "film": {"formula": "CuS", "space_group": "P6_3/mmc", "lattice_lengths_A": [3.755, 3.755, 16.253], "face": "(0001)", "cells_in_the_ending": 1, "outer_planes_before_relaxing": "Cu, S at 0.7 Å, S at 2.8 Å", "on_the_relaxed_bare_face": "each element's outermost atom lies at a depth of 0.0 Å for Cu and 0.2 Å for S", "note": "The lattice lengths are the unstrained crystal's, and the bare levels the strained film's.", "bare_work_function_eV": 3.8}, "fit": "3 cells of CuS(0001) on 7 of Co(111), with [01-10] along [2-31], in 37.2 Å² and 78 atoms; the film is strained by +0.7% and +0.7% in the plane and −0.3% along its normal", "values": {"work_of_separation_J_per_m2": 3.16, "shortest_distance_across_A": 2.16, "contact_potential_eV": -1.39}, "standard_errors": {}, "definitions": {"work_of_separation_J_per_m2": "The energy to part the interface into two relaxed slabs, with the film still strained.", "shortest_distance_across_A": "The shortest distance between an atom of the substrate and one of the film.", "contact_potential_eV": "The film's work function less the substrate's, on the bare faces that join."}, "search": ["the learned potential PET-MAD, with D3's dispersion, relaxed 32 placings of 2 pairs of endings, and has a work of separation of 3.61 J/m² for this one", "CuS ends, before relaxing and in one cell of its face, in Cu, S at 0.7 Å, S at 2.8 Å", "the potential has no spin, and was given Ni in place of Co", "in the search, ferromagnetic Co kept its bulk's structure throughout"], "other_endings": ["in the same DFT with CuS ending in CuS, Cu at 2.3 Å, which ranks 1.14 J/m² behind: contact potential +0.48 eV and work of separation 2.03 J/m², with a bare work function of 5.67 eV for CuS and S–Co nearest across (its joined cell's furthest atom, of Cu, moved 0.92 Å)"], "bonding": "shortest distance across 2.16 Å (S–Co, the film's atom first); contacts within 1.17 times their covalent radii and 0.7 Å of both atoms' shortest: S–Co 16.1 per nm² at 2.16–2.34 Å, Cu–Co 13.4 per nm² at 2.63–2.85 Å", "structure": {"cell_A": [[-1.238, 6.434, 0.0], [-4.953, -4.289, 0.0], [0.0, 0.0, 40.32]], "symbols": "Co Co Co Co Co Co Co Co Co Co Co Co Co Co Co Co Co Co Co Co Co Co Co Co Co Co Co Co Co Co Co Co Co Co Co Co Co Co Co Co Co Co Cu S Cu S S Cu Cu S Cu S S Cu Cu S Cu S S Cu Cu S Cu S S Cu Cu S Cu S S Cu Cu S Cu S S Cu", "substrate_atoms": 42, "positions_from_the_learned_potential_A": [[-2.48, -1.43, 7.29], [-3.71, -0.71, 9.31], [-3.71, -2.14, 11.33], [-2.48, -1.43, 13.36], [-3.71, -0.71, 15.38], [-3.71, -2.14, 17.4], [-3.71, 0.71, 7.29], [-4.95, 1.43, 9.31], [-4.95, -0.0, 11.33], [-3.71, 0.71, 13.36], [-4.95, 1.43, 15.38], [-4.95, -0.0, 17.4], [-1.24, 0.71, 7.29], [-2.48, 1.43, 9.31], [-2.48, -0.0, 11.33], [-1.24, 0.71, 13.36], [-2.48, 1.43, 15.38], [-2.48, -0.0, 17.4], [-2.48, 2.86, 7.29], [-3.71, 3.57, 9.31], [-3.71, 2.14, 11.33], [-2.48, 2.86, 13.36], [-3.71, 3.57, 15.38], [-3.71, 2.14, 17.4], [-4.95, 2.86, 7.29], [-4.95, -2.86, 9.31], [0.0, 0.0, 11.33], [-4.95, 2.86, 13.36], [-4.95, -2.86, 15.38], [0.0, 0.0, 17.4], [-4.95, -1.43, 7.29], [-1.24, 3.57, 9.31], [-1.24, 2.14, 11.33], [-4.95, -1.43, 13.36], [-1.24, 3.57, 15.38], [-1.24, 2.14, 17.4], [-1.24, 5.0, 7.29], [-1.24, -0.71, 9.31], [-2.48, 4.29, 11.33], [-1.24, 5.0, 13.36], [-1.24, -0.71, 15.38], [-2.48, 4.29, 17.4], [-2.04, 3.6, 33.03], [-3.69, 2.17, 33.02], [-3.68, 2.18, 30.75], [-2.86, -2.11, 30.02], [-2.86, -2.11, 27.92], [-2.03, 3.61, 27.24], [-3.68, 2.18, 24.91], [-2.03, 3.61, 24.92], [-2.03, 3.56, 22.53], [-2.82, -2.09, 21.93], [-1.93, 3.3, 19.13], [-1.57, 1.05, 19.72], [-3.28, 0.03, 33.03], [-4.93, -1.4, 33.02], [-4.92, -1.4, 30.75], [-5.33, 0.75, 30.02], [-5.33, 0.75, 27.92], [-3.27, 0.04, 27.24], [-4.92, -1.39, 24.91], [-3.27, 0.04, 24.92], [-3.32, 0.03, 22.54], [-5.39, 0.76, 21.94], [-3.59, 0.1, 19.13], [-2.54, -1.87, 19.71], [-4.51, -3.54, 33.03], [-1.21, -0.69, 33.02], [-1.2, -0.68, 30.75], [-1.62, 1.46, 30.02], [-1.62, 1.47, 27.92], [-4.51, -3.54, 27.24], [-1.21, -0.68, 24.91], [-4.51, -3.54, 24.92], [-4.49, -3.51, 22.54], [-1.63, 1.4, 21.93], [-4.3, -3.33, 19.13], [-5.72, 0.89, 19.73]], "relaxed_positions_A": [[-2.48, -1.43, 7.29], [-3.71, -0.71, 9.31], [-3.71, -2.14, 11.33], [-2.48, -1.43, 13.34], [-3.71, -0.71, 15.38], [-3.7, -2.15, 17.36], [-3.71, 0.71, 7.29], [-4.95, 1.43, 9.31], [-4.95, 0.0, 11.33], [-3.71, 0.71, 13.35], [-4.94, 1.42, 15.39], [-4.96, 0.01, 17.38], [-1.24, 0.71, 7.29], [-2.48, 1.43, 9.31], [-2.48, 0.0, 11.33], [-1.24, 0.72, 13.34], [-2.47, 1.44, 15.38], [-2.44, 0.01, 17.31], [-2.48, 2.86, 7.29], [-3.71, 3.57, 9.31], [-3.71, 2.14, 11.33], [-2.47, 2.86, 13.35], [-3.72, 3.57, 15.38], [-3.71, 2.14, 17.39], [-4.95, 2.86, 7.29], [-4.95, -2.86, 9.31], [0.0, 0.0, 11.33], [-4.95, 2.86, 13.35], [-4.95, -2.86, 15.38], [-0.01, -0.03, 17.31], [-4.95, -1.43, 7.29], [-1.24, 3.57, 9.31], [-1.24, 2.14, 11.33], [-4.95, -1.43, 13.35], [-1.24, 3.57, 15.38], [-1.24, 2.14, 17.37], [-1.24, 5.0, 7.29], [-1.24, -0.71, 9.31], [-2.48, 4.29, 11.33], [-1.23, 5.0, 13.34], [-1.24, -0.71, 15.31], [-2.5, 4.32, 17.3], [-2.05, 3.6, 33.18], [-3.7, 2.17, 33.17], [-3.69, 2.17, 30.9], [-2.86, -2.12, 30.17], [-2.86, -2.11, 28.07], [-2.04, 3.61, 27.39], [-3.69, 2.18, 25.07], [-2.04, 3.6, 25.07], [-2.01, 3.56, 22.65], [-2.82, -2.11, 22.02], [-1.87, 3.46, 19.19], [-1.69, 1.23, 19.8], [-3.28, 0.02, 33.18], [-4.94, -1.41, 33.17], [-4.93, -1.4, 30.9], [-5.34, 0.74, 30.17], [-5.34, 0.75, 28.07], [-3.28, 0.03, 27.39], [-4.93, -1.4, 25.07], [-3.28, 0.03, 25.07], [-3.32, 0.02, 22.65], [-5.37, 0.78, 22.04], [-3.48, -0.02, 19.2], [-2.62, -2.06, 19.78], [-4.52, -3.55, 33.18], [-1.22, -0.69, 33.17], [-1.21, -0.69, 30.9], [-1.63, 1.46, 30.17], [-1.63, 1.46, 28.07], [-4.51, -3.54, 27.39], [-1.21, -0.68, 25.07], [-4.52, -3.54, 25.07], [-4.5, -3.5, 22.64], [-1.64, 1.41, 22.03], [-4.46, -3.35, 19.19], [-5.5, 0.92, 19.81]], "largest_force_eV_per_A": 0.065}, "notes_on_the_results": {"warnings": ["The joined cell has rearranged, moving an atom of S in CuS by 2.5 Å, and another search could end elsewhere."]}, "run_times": ["structure search with the learned potential PET-MAD and D3 (78 atoms): 193 s on 16 vCPUs (AMD EPYC).", "r²SCAN+rVV10 relaxation of a slab in our DFT code, 5 runs (36 to 78 atoms): 56 to 1,980 s each on 16 vCPUs (AMD EPYC, Intel Xeon).", "r²SCAN+rVV10 single point of a slab in our DFT code, 5 runs (36 to 78 atoms): 37 to 714 s each on 16 vCPUs (AMD EPYC, Intel Xeon)."]}